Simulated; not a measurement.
{"formula": "C9H19NO7", "space_group": "P1", "property": "relaxed structure and formation energy", "method": {"name": "r²SCAN+rVV10", "program": "dft", "known_error": "On molecular and organic crystals with hydrogen in our tests, none with a Hubbard U, it put 14 formation energies 0.1 eV per atom below their measured enthalpies, and made volumes 5% too small, on average. Its competing phases and elements may have used any of our builds. Put on one zero, their energies agreed within 0.13 meV per atom in nine of ten, but about one magnetic run in fifty ended in another state."}, "notes": ["The hull is built from a list of measured and predicted phases of these elements, in the same method. Most of those were relaxed by a learned potential and then loosely by DFT, which in a few left the potential's cell as it was.", "The formation energy leaves out zero-point energy, which matters with so much hydrogen.", "The cohesive energy is relative to free atoms, and not to free molecules.", "An organic compound can lie far above the hull and still keep, since its bonds change only over high barriers.", "The groups are judged by their atoms' distances, and leave out bonds to metals.", "A label such as C1 counts that element's sites, in the structure's order.", "The formation energy is relative to graphite, H₂ molecules, O₂ molecules and N₂ molecules.", "Our list of phases has no other structure of this formula, so none was compared.", "In a crystal of molecules, the gap in r²SCAN+rVV10 was typically 35 to 45% narrower than by G₀W₀ in our tests."], "values": {"formation_energy_eV_per_atom": -0.517, "energy_above_hull_meV_per_atom": 165, "cohesive_energy_eV_per_atom": 4.36, "band_gap_eV": 5.25, "gap_is_direct": false, "least_direct_gap_eV": 5.28, "density_g_per_cm3": 1.5, "volume_Å3_per_atom": 7.77, "magnetic_order": "none", "covalent_groups_of_non_metals_per_formula_unit": {"C5H14NO": 1, "C4H5O6": 1}, "dimensions_of_bonding": 0, "is_polar": true, "nearest_neighbours_Å": {"H–O": 0.97, "C–H": 1.09, "C–O": 1.22, "C–N": 1.49}, "neighbours": {"C1": "2 H at 1.09 Å (108° apart), 1 C at 1.50 Å and 1 N at 1.51 Å (C–C–N 117°)", "C2 and C9": "1 H at 1.10 Å, 1 O at 1.40 Å and 2 C at 1.51 to 1.53 Å", "C3, C7 and C8": "3 H at 1.09 Å and 1 N at 1.49 to 1.50 Å", "C4": "2 H at 1.09 and 1.10 Å (107° apart), 1 O at 1.42 Å and 1 C at 1.50 Å (O–C–C 111°)", "C5 and C6": "2 O at 1.22 to 1.31 Å (126 to 127° apart) and 1 C at 1.51 to 1.53 Å", "H1, H2, H3, H4, H5, H7, H11, H12, H13, H14, H15, H16, H17, H18 and H19": "1 C at 1.09 to 1.10 Å", "H6 and H10": "1 O at 0.97 Å, facing 1 O at 2.01 to 2.12 Å (O–H···O 115 to 139°)", "H8": "1 O at 1.05 Å, facing 1 O at 1.46 Å (O–H···O 174°)", "H9": "1 O at 0.99 Å, facing 1 O at 1.68 Å (O–H···O 173°)", "O1, O2, O4 and O7": "1 H at 0.97 to 1.05 Å and 1 C at 1.31 to 1.42 Å", "O3, O5 and O6": "1 C at 1.22 to 1.27 Å", "N": "4 C (1 at 1.49, 2 at 1.50 and 1 at 1.51 Å)"}, "lowest_mixture_of_other_formulas": [{"formula": "H2O", "space_group": "R-3", "share_of_atoms": 0.5, "formation_energy_eV_per_atom": -1.067, "structure_is_from": "the Materials Project"}, {"formula": "C", "share_of_atoms": 0.236}, {"formula": "NH3·H2O", "space_group": "Pbca", "share_of_atoms": 0.194, "formation_energy_eV_per_atom": -0.675}, {"formula": "CH4", "space_group": "I-43m", "share_of_atoms": 0.069, "formation_energy_eV_per_atom": -0.258, "structure_is_from": "the Materials Project"}], "energy_above_that_mixture_meV_per_atom": 165}, "structure": {"cell": {"a": 6.147, "b": 6.681, "c": 7.371, "alpha": 95.43, "beta": 100.37, "gamma": 107.84}, "sites": [["C", "1a", 0, 0, 0], ["C", "1a", 0.0012, 0.3307, 0.4866], ["C", "1a", 0.0071, 0.6296, 0.9623], ["C", "1a", 0.1598, 0.0926, 0.8749], ["C", "1a", 0.1781, 0.5099, 0.4262], ["C", "1a", 0.5808, 0.1468, 0.4765], ["C", "1a", 0.6958, 0.7172, 0.0812], ["C", "1a", 0.7084, 0.718, 0.7528], ["C", "1a", 0.751, 0.313, 0.3947], ["H", "1a", 0.0196, 0.3724, 0.6377], ["H", "1a", 0.1024, 0.0149, 0.1401], ["H", "1a", 0.069, 0.0609, 0.7282], ["H", "1a", 0.1163, 0.6691, 0.1027], ["H", "1a", 0.1174, 0.6653, 0.8617], ["H", "1a", 0.1833, 0.1649, 0.4041], ["H", "1a", 0.217, 0.2661, 0.9208], ["H", "1a", 0.2773, 0.821, 0.4318], ["H", "1a", 0.4399, 0.0691, 0.7979], ["H", "1a", 0.5673, 0.1579, 0.1482], ["H", "1a", 0.6056, 0.5491, 0.7254], ["H", "1a", 0.5748, 0.8066, 0.0595], ["H", "1a", 0.6047, 0.5464, 0.0571], ["H", "1a", 0.5966, 0.8168, 0.7423], ["H", "1a", 0.7262, 0.465, 0.4362], ["H", "1a", 0.8029, 0.7665, 0.2227], ["H", "1a", 0.8231, 0.7519, 0.6549], ["H", "1a", 0.8939, 0.4641, 0.9344], ["H", "1a", 0.8764, 0.086, 1.0075], ["O", "1a", 0.0374, 0.1355, 0.4459], ["O", "1a", 0.1567, 0.696, 0.4742], ["O", "1a", 0.3232, 0.4775, 0.3445], ["O", "1a", 0.3563, 0.0205, 0.8968], ["O", "1a", 0.4233, -0.0012, 0.3598], ["O", "1a", 0.6069, 0.1732, 0.6503], ["O", "1a", 0.7168, 0.2702, 0.1998], ["N", "1a", 0.8543, 0.7664, 0.9467]], "relaxed_in": "r²SCAN+rVV10", "before_relaxation": {"source": "a measured one from the Crystallography Open Database", "space_group": "P1", "cell": {"a": 6.228, "b": 6.819, "c": 7.494, "alpha": 95.42, "beta": 99.48, "gamma": 108.99}, "sites": [["C", "1a", 0, 0, 0], ["C", "1a", 0.0005, 0.3343, 0.4847], ["C", "1a", 0.0031, 0.6353, 0.9618], ["C", "1a", 0.16, 0.0932, 0.8755], ["C", "1a", 0.178, 0.5123, 0.4226], ["C", "1a", 0.581, 0.1471, 0.4759], ["C", "1a", 0.6981, 0.7204, 0.0841], ["C", "1a", 0.7111, 0.7214, 0.7589], ["C", "1a", 0.7535, 0.3139, 0.3957], ["H", "1a", 0.018, 0.3753, 0.6146], ["H", "1a", 0.078, 0.0193, 0.1086], ["H", "1a", 0.081, 0.0653, 0.7576], ["H", "1a", 0.102, 0.6773, 0.0836], ["H", "1a", 0.103, 0.6833, 0.8726], ["H", "1a", 0.143, 0.1663, 0.4326], ["H", "1a", 0.217, 0.2543, 0.9116], ["H", "1a", 0.267, 0.8043, 0.4356], ["H", "1a", 0.412, 0.0733, 0.8216], ["H", "1a", 0.592, 0.1883, 0.1596], ["H", "1a", 0.612, 0.5683, 0.7396], ["H", "1a", 0.613, 0.8023, 0.0646], ["H", "1a", 0.624, 0.5743, 0.0566], ["H", "1a", 0.626, 0.8033, 0.7496], ["H", "1a", 0.728, 0.4443, 0.4326], ["H", "1a", 0.798, 0.7673, 0.2136], ["H", "1a", 0.818, 0.7543, 0.6666], ["H", "1a", 0.886, 0.4823, 0.9216], ["H", "1a", 0.896, 0.0573, 0.9986], ["O", "1a", 0.0335, 0.1417, 0.4462], ["O", "1a", 0.1572, 0.6946, 0.4686], ["O", "1a", 0.323, 0.4821, 0.3432], ["O", "1a", 0.3543, 0.0261, 0.8966], ["O", "1a", 0.424, 0.0032, 0.3614], ["O", "1a", 0.6065, 0.171, 0.6465], ["O", "1a", 0.7216, 0.2704, 0.2034], ["N", "1a", 0.8545, 0.7697, 0.9486]]}}, "measured": ["Measured at 122 K: a = 6.228 Å, b = 6.819 Å, c = 7.494 Å, α = 95.42°, β = 99.48° and γ = 108.99° (Frydenvang et al., Acta Crystallographica C, 1994; COD 2009571). The relaxed volume is 4.5% smaller. In the measured cell, the relaxed fractional coordinates put every atom but H within 0.05 Å of its measured place, and every H within 0.36 Å. A measured place of H is often rough, above all where it was found with X-rays, which hardly see H and put it too near the atom that it is bonded to."], "notes_on_the_results": {"notes": ["DFT reaches this structure both by itself and after a learned potential has taken the relaxation's first steps. No distortion of lower symmetry was looked for, except any that an order of spins or orbitals brings, so the crystal may be unstable against one.", "The strongest bonds, judged by their lengths, form separate C₅H₁₄ON and C₄H₅O₆ groups, and the shortest contact between those is H–O at 1.46 Å. That joins two of one kind of part, and not parts of different kinds. Between atoms other than H it is O–O at 2.51 Å.", "No moments survive from a start with parallel spins.", "The band gap is indirect, from the zone-boundary point k = (0, 0.5, 0) to a point near k = (0.01, −0.12, 0.2). The least direct gap lies at a point near k = (0.02, 0.07, −0.16). Here k is in the reciprocal axes of the conventional cell."]}, "run_times": {"relaxation_and_ground_state": ["The learned potential PET-MAD, first guess at the structure, which DFT may not use (36 atoms): 26 s on 4 vCPUs (Intel Xeon).", "r²SCAN+rVV10 single point, 2 runs (36 atoms, 36 k-points, spin-polarised): 9 s each on 16 vCPUs (AMD EPYC).", "r²SCAN+rVV10 relaxation, 5 runs (36 atoms): from 11 s (36 k-points, 6 steps) to 33 s (144 k-points, 2 steps) on 16 vCPUs, summing to 2.0 min.", "r²SCAN+rVV10 single point with band energies, 2 runs (36 atoms, 36 k-points): 11 s (bands at 45 k-points) and 12 s (bands at 154 k-points) on 16 vCPUs (AMD EPYC).", "Together these used 45 vCPU-minutes."]}}